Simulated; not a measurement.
{"formula": "C10H14B2Cl4MnN2O4", "space_group": "P-1", "property": "lattice thermal conductivity", "of": {"temperature_K": 600}, "method": {"name": "the phonons' Boltzmann equation with three-phonon, four-phonon and isotope scattering but none by spins, and wave-like tunnelling between branches, on forces from r²SCAN+rVV10", "program": "The DFT code, phono3py 4.13 and FourPhonon 1.3, with our own scripts for the force constants", "known_error": "In our tests near 300 K, some in PBEsol, crystals that were too anharmonic for this method or had imaginary modes came out at 0.3 to 4 times the measured value."}, "notes": ["An element's sites are numbered in the order in which the structure lists them.", "Wavevectors q are in the reciprocal axes of the conventional cell.", "The remaining notes are on the crystal's structure and ground state.", "Without a U, the gap in r²SCAN+rVV10 of a compound with moments on an open d shell can be several times too narrow.", "r²SCAN+rVV10 can choose the wrong magnetic order, or give one to a crystal that really has none."], "caution": "Some of these results are doubtful; see the notes after them.", "values": {"conductivity_W_per_m_K": null}, "structure": {"cell": {"a": 3.678, "b": 7.844, "c": 13.992, "alpha": 84.79, "beta": 81.95, "gamma": 79.9}, "sites": [["N", "2i", 0.4796, 0.3816, 0.7826], ["H", "2i", 0.0509, 0.0438, 0.309], ["H", "2i", 0.1118, 0.1102, 0.5451], ["H", "2i", 0.3057, 0.5137, 0.4508], ["H", "2i", 0.325, 0.2258, 0.2009], ["H", "2i", 0.4069, 0.2774, 0.827], ["H", "2i", 0.5075, 0.7559, 0.3369], ["H", "2i", 0.4759, 0.5213, 0.9006], ["Mn", "1a", 0, 0, 0], ["B", "2i", 0.1855, 0.1925, 0.4078], ["C", "2i", 0.303, 0.3469, 0.3361], ["C", "2i", 0.356, 0.499, 0.3738], ["C", "2i", 0.3605, 0.3386, 0.2357], ["C", "2i", 0.4639, 0.6345, 0.3131], ["C", "2i", 0.4725, 0.4767, 0.1774], ["O", "2i", 0.0682, 0.0524, 0.3782], ["O", "2i", 0.2005, 0.2055, 0.5029], ["Cl", "2i", 0.0913, 0.0398, 0.8148], ["Cl", "2i", 0.397, 0.2248, 0.0029]], "relaxed_in": "r²SCAN+rVV10", "starting_structure": "a measured one from the Crystallography Open Database"}, "ground_state": {"method": "r²SCAN+rVV10", "program": "dft", "energy_above_hull_meV_per_atom": 183, "magnetic_order": "antiferromagnetic"}, "notes_on_the_results": {"notes": ["The conductivity isn't settled, since the calculation gives its phonons a mean width of 26.7% of their frequencies, counting none as over 100%, which is too wide for the method, whose limit is 8%. That width may be the method's error, since the crystal has stiff bonds, with phonons up to 3456 cm⁻¹, and where such bonds swing, as in a molecular ion, this method can overstate four-phonon scattering. Without four-phonon scattering, whose calculated rates are unsure once they are so high, the mean width would be 4.1%. The fitted force constants give no imaginary phonon.", "Much of the heat would pass by tunnelling between modes, which this method overestimates in a crystal of weakly bound layers, chains or molecules. The solution itself came to 1.48 W/(m K), as a mean over directions. That and the figures below may be far off, and count as no values. In our tests, crystals that were too anharmonic mostly came out at 0.4 to 0.9 times their measured conductivities, but CuI at 4 times. The force constants were fitted to the forces in 36 randomly displaced supercells, with Born charges found by perturbation theory with PBEsol+U, on the crystal as relaxed in that, with a U of 3.9 eV on Mn.", "By direction, the solution came to 0.57 W/(m K) along a, 1.92 along b and 2.14 along c, and its principal values are 0.25, 2.00 and 2.19. The lowest lies 17° from the normal to b and c. The lowest isn't settled, since much of it is tunnelling between modes, which this method overestimates across weakly bound layers or chains. The middle principal value, 2.00, may be too high, since 89% of it is tunnelling between modes, which this method overestimates across weakly bound chains or molecules.", "The forces are those of the antiferromagnetic state that was calculated, at 0 K. Its spins then have less symmetry than the crystal, so the fit averages the force constants over their domains, and misses the harmonic forces by 0.6%. Heat that the spins carry is left out, and so is their scattering of phonons. That scattering would lower the lattice's part, above all where the spins are disordered. In our test at 300 K, MnF₂, MnO and MnTe, and NiO and Fe₂O₃ with a U, came out at 0.7 to 1.4 times their measured conductivities, but Cr₂O₃ at 3.4 times.", "The heat capacity is 2.58 MJ/(m³ K). In displacements as large as classical thermal motion's, the cubic forces are 18% of the harmonic ones. The strongest bonds set that figure, which says little of a loosely held atom. Over all the modes, most of which carry little heat, the phonons' widths are on average 26.7% of their frequencies, and would be 4.1% without four-phonon scattering. Four-phonon collisions make 55% of the scattering of those that carry the heat.", "Half of the heat is carried by phonons below 51 cm⁻¹, and nine tenths below 163, in a spectrum that reaches 3456 and whose widest gap runs from 1664 to 3181. Half is carried by free paths of over 1.2 nm, in modes that hold 0.97% of the heat capacity. Half is carried by phonons that are faster than 2.2 km/s, and half by those that live longer than 0.53 ps. These medians follow whichever modes still carry the heat, so more scattering can raise them.", "By frequency, in steps of 25 cm⁻¹ from zero, the shares of the heat are 22, 28, 22, 10, 3, 4, 5, 1, 1 and 3%, with 3% above 250. By branch, counted from the lowest at each wavevector, the first 6 carry 22, 28, 6, 5, 9 and 2%, and the other 105 together 28%.", "These are the 8 modes with the largest shares of the heat on this mesh of 135 wavevectors, each with its number of equivalent wavevectors, its frequency, speed and lifetime, and their joint share: branch 2 at q = (1/9, 0, 1/9), ×2, 19 cm⁻¹, 3.0 km/s, 3.4 ps, 6.9%; branch 5 at q = (1/9, 1/5, 1/9), ×2, 55 cm⁻¹, 4.9 km/s, 0.78 ps, 3.7%; branch 2 at q = (0, 1/5, 0), ×2, 25 cm⁻¹, 3.7 km/s, 1.1 ps, 2.8%; branch 1 at q = (1/9, 0, 1/9), ×2, 16 cm⁻¹, 2.1 km/s, 2.2 ps, 2.2%; branch 2 at q = (2/9, −1/5, 2/9), ×2, 46 cm⁻¹, 4.3 km/s, 0.95 ps, 2.1%; branch 1 at q = (1/9, 0, −2/9), ×2, 23 cm⁻¹, 3.1 km/s, 1.0 ps, 1.9%; branch 2 at q = (1/9, −1/5, 1/9), ×2, 41 cm⁻¹, 3.2 km/s, 1.1 ps, 1.8%; branch 1 at q = (0, 1/5, 0), ×2, 14 cm⁻¹, 1.7 km/s, 3.1 ps, 1.7%. The modes nearest Γ also stand for the longer waves that the mesh misses, so their shares, and those of the lowest frequencies, depend on the mesh. The four-phonon rates are sampled at random, so the lifetime and share of a mode that is scattered mostly that way can be far off.", "It would be 24% higher without four-phonon scattering, the same with one isotope of each element, and the same by relaxation times. Tunnelling between modes gives 90% of it, or 1.3 W/(m K), which is left out of the shares of the heat above. In grains of 100 nm, whose walls scatter every phonon, it is 1.48 W/(m K), or 100% as much. That includes 1.3 W/(m K) of tunnelling, which was calculated again with the walls' scattering added to the modes' widths. Of the heat in those grains, tunnelling aside, half is carried below 51 cm⁻¹ and nine tenths below 164, and the lowest three branches carry 55%. Tunnelling isn't calculated again for the mean values without four-phonon scattering and with one isotope of each element, but is held at 1.3 W/(m K).", "By the fitted force constants, the lowest optical mode at Γ is 27 cm⁻¹, with 30% of its kinetic energy on O (20% on O2 and 10% on O1), 26% on C (11% on C2) and 17% on Cl (12% on Cl2); and the lowest mode of the waves that double the cell, at q = (0, 0, 1/2), is 10 cm⁻¹, with 45% of its kinetic energy on Cl (24% on Cl2 and 22% on Cl1), 22% on C (10% on C5) and 18% on Mn. Under 40 cm⁻¹ the fit can be off by tens of cm⁻¹, and can hide a weak instability. A mode can be low because its atoms are heavy, so these shares needn't show which atom is held most loosely.", "At 600 K its phonons are strongly damped. Heat then also shifts their frequencies, which is left out, and can change the value by a third or more. The widths and the four-phonon share may be too high, and the conductivity too low, since the crystal has stiff bonds, with phonons up to 3456 cm⁻¹, and where such bonds swing, as in a molecular ion, this method can overstate four-phonon scattering. Hydrogen's zero-point motion is large, and its effect on the force constants is left out. In our test, r²SCAN gave LiH 1.5 times its measured conductivity, and NaH 3 times a pressed pellet's.", "In its harmonic spectrum, by frozen waves, a mode at Γ or on the zone's boundary is too soft, beside the calculation's noise, to be sure of its frequency or that it's real."]}, "run_times": {"this_property": ["Drawing of randomly displaced supercells: 68 s on 4 vCPUs (Intel Xeon).", "r²SCAN+rVV10 single point, 38 runs (spin-polarised): from 1.7 min (592 atoms, 1 k-point) to 10 min (740 atoms, 2 k-points) on 16 vCPUs, summing to 2.3 h.", "r²SCAN+rVV10 single point, 2 runs (740 atoms, 4 k-points, spin-polarised): 4.9 to 5.5 min each on 32 vCPUs (Intel Xeon).", "PBEsol+U single point (148 atoms, 8 k-points, spin-polarised): 30 s on 16 vCPUs (AMD EPYC).", "PBEsol+U relaxation, 3 runs (148 atoms, spin-polarised): from 49 s (8 k-points, 2 steps) to 4.1 min (8 k-points, 17 steps) on 16 vCPUs (Intel Xeon), summing to 7.5 min.", "PBEsol+U single point with band energies, 2 runs (148 atoms, 32 k-points, spin-polarised): 4.3 min (bands at 60 k-points) and 5.9 min (bands at 45 k-points) on 16 vCPUs (Intel Xeon).", "PBEsol+U DFPT permittivity and Born charges with their ground state (148 atoms, 12 k-points, further k-points of its own for the field's response, spin-polarised): 5.1 min on 16 vCPUs (Intel Xeon).", "phono3py and FourPhonon, phonon Boltzmann transport with three-phonon scattering and randomly sampled four-phonon processes, after a fit of force constants to given forces (37 atoms, 135 three-phonon q-points): 46 min on 32 vCPUs (Intel Xeon).", "Together these used 74 vCPU-hours."]}}